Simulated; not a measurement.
{"formula": "La2Mg3Ag9", "space_group": "C222", "property": "orbital make-up of the electronic states", "method": {"name": "r²SCAN, with Löwdin's projections of the states", "program": "our DFT code", "known_error": "In our tests on 61 crystals, our DFT code and VASP agreed within 0.05 eV on a centre and 1 point on a share nine times in ten, but another choice of orbitals often changes a share by 10 to 60% of itself, and typically moves a centre by 0.1 eV, or by 0.3 for an early metal's d and 0.7 for a metal's p."}, "notes": ["Our DFT code projects the states on free atoms' orbitals, made orthogonal by Löwdin's method, and our own script averages over energy, so counts and shares are approximate.", "A shell's centre is the mean energy of the middle 80% of its filled states, over all its element's atoms, and its marks are the means around their 10% and 90% points. Its count includes its share of the bonds, so a formally empty shell has one too.", "Energies are from the Fermi level, and states are counted down to −12 eV, or −17 for La 5d. A shell may have gaps between its marks, so its centre is a mean and needn't be a level. Weight in a distant band can pull a mark far out, and the centre too.", "Densities of states are of both spins, and are converged to about 5%, except beside narrow peaks and in dips. Those at the Fermi level are averaged over about 0.1 eV, so beside a steep edge they take in its tail.", "The d shell of La is wide enough to take in part of the neighbours' states, so its weight in the filled states and at the Fermi level can be too high.", "The f shell of La is empty in the free atom, so its count is mixed in from other states, and its weight in the filled states and at the Fermi level depends much on the projection."], "caution": "Some of these results are doubtful; see the notes after them.", "structure": {"cell": {"a": 5.555, "b": 10.172, "c": 10.193}, "sites": [["La", "4k", 0.25, 0.25, 0.7469], ["Mg", "2a", 0, 0, 0], ["Mg", "2b", 0, 0.5, 0], ["Mg", "2c", 0.5, 0, 0.5], ["Ag", "2d", 0, 0, 0.5], ["Ag", "4k", 0.25, 0.25, 0.0548], ["Ag", "4k", 0.25, 0.25, 0.4417], ["Ag", "8l", 0.2498, 0.4436, 0.2486]], "relaxed_in": "r²SCAN", "starting_structure": "a calculated one from the Materials Project"}, "values": {"filled_shells": {"La 5d": {"electrons_per_atom": 2.5, "centre_eV": -2.26, "lower_mark_eV": -5.7, "upper_mark_eV": -0.3}, "La 4f": {"electrons_per_atom": 0.2, "centre_eV": -2.13, "lower_mark_eV": -5.6, "upper_mark_eV": -0.2}, "Ag 4d": {"electrons_per_atom": 9.8, "centre_eV": -5.09, "lower_mark_eV": -6.0, "upper_mark_eV": -4.1}}, "states_at_the_fermi_level_per_eV_per_atom": 0.45, "mean_states_per_eV_per_atom_in_ranges_from_the_fermi_level": {"−1.5 to 0 eV": 0.37, "−0.3 to 0 eV": 0.36, "0 to 0.3 eV": 0.53, "0 to 1.5 eV": 0.43}, "shares_at_the_fermi_level_percent": {"La 5d": 39, "Ag 4d": 5, "La 4f": 4, "the rest": 52}, "states_at_the_fermi_level_per_eV_per_atom_of_its_element": {"La 5d": 1.21, "La 4f": 0.14, "Ag 4d": 0.032}}, "ground_state": {"method": "r²SCAN", "program": "our DFT code", "energy_above_hull_meV_per_atom": 0, "magnetic_order": "none"}, "notes_on_the_results": {"notes": ["Within 1.5 eV of the Fermi level the density of states, per eV and atom and averaged over about 0.1 eV, is highest (0.55) at the upper end of that range. Within 1.5 eV of the Fermi level it is lowest (0.25) at the lower end of that range.", "The rest of the states lies in shells that aren't named, such as most elements' outer s, or in no orbital, as between the atoms. At the Fermi level it is so large that the named shells are a poor description. Most metals' empty p shells aren't projected on, so their neighbours' counts and shares take in part of that weight."]}, "run_times": {"this_property": ["Our DFT code, r²SCAN single point with density of states (14 atoms, 196 k-points, 1,372-point k-mesh for the density of states): 93 s on 16 vCPUs (AMD EPYC)."]}}